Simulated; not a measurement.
{"formula": "Mn3B4", "space_group": "Immm", "property": "lattice thermal conductivity", "of": {"temperature_K": 300}, "method": {"name": "the phonons' Boltzmann equation with three-phonon, four-phonon and isotope scattering but none by electrons or spins, and wave-like tunnelling between branches, on forces from r²SCAN", "program": "The DFT code, phono3py 4.13 and FourPhonon 1.3, with our own scripts for the force constants", "known_error": "In our test on six metals, against the lattice's part in published calculations that have the electrons' scattering, three came within 15% and three were about 2 to 4 times too high, and four carbides and nitrides that we checked for their high values were 4 to 9 times too high."}, "notes": ["The conductivity is a mean over directions, for the perfect lattice as it is at 0 K, whether or not that survives to this temperature.", "The force constants were fitted to the forces in 148 randomly displaced supercells, without the long-range forces of Born charges, which need a gap.", "The forces are those of the ferromagnetic state that was calculated, at 0 K. Heat that the spins carry is left out, and so is their scattering of phonons. That scattering would lower the lattice's part, above all where the spins are disordered.", "In r²SCAN the crystal has no gap, or one of under 0.1 eV. Heat that electrons carry, which is most of a good metal's, is left out, and so is their scattering of phonons. In our test, InAs, InSb and black phosphorus, whose calculated gaps are under 0.1 eV, came within 13% of their measured conductivities. Cu, TiC and θ-TaN came within 15% of the lattice's part in published calculations that have that scattering, but W was 4 times as high. Al was about 2 to 3.5 times as high as published even without it. TiN, HfN, TaC and NbC, which were checked for their high values, were 4 to 9 times as high as published lattice parts.", "The strongest bonds set the cubic forces' share, which says little of a loosely held atom.", "The carriers' medians are weighted by the heat that each mode carries, and that of the free path needn't be the product of the other two. These medians follow whichever modes still carry the heat, so more scattering can raise them.", "Branches are counted from the lowest at each wavevector.", "The phonons' mesh has 1,530 wavevectors, and a listed mode's share of the heat is that of all its equivalent wavevectors together. The modes nearest Γ also stand for the longer waves that the mesh misses, so their shares, and those of the lowest frequencies, depend on the mesh.", "The grains' walls are taken to scatter every phonon. The values by axis within one grain have the bulk crystal's tunnelling.", "An element's sites are numbered in the order in which the structure lists them.", "The heat capacity and the diffusivity too are the vibrations' alone.", "The supercells' electrons are smeared by 0.2 eV, which weakens any anomaly that comes from the Fermi surface.", "Wavevectors q are in the reciprocal axes of the conventional cell.", "The remaining notes are on the crystal's structure and ground state.", "r²SCAN can give a metal moments that are too large, or that the real one lacks, and can choose the wrong order."], "caution": "Some of these results are doubtful; see the notes after them.", "structure": {"cell": {"a": 2.943, "b": 3.004, "c": 12.876}, "sites": [["Mn", "2a", 0, 0, 0], ["Mn", "4j", 0.5, 0, 0.1874], ["B", "4i", 0, 0, 0.4334], ["B", "4j", 0.5, 0, 0.3585]], "relaxed_in": "r²SCAN", "starting_structure": "a calculated one from the Materials Project"}, "values": {"conductivity_W_per_m_K": 60, "conductivity_by_axis_W_per_m_K": {"a": 72, "b": 57, "c": 51}, "isotopically_pure_conductivity_W_per_m_K": 61, "conductivity_in_100_nm_grains_W_per_m_K": 24, "conductivity_by_axis_within_one_100_nm_grain_W_per_m_K": {"a": 31, "b": 23, "c": 17}, "frequency_below_which_heat_is_carried_in_100_nm_grains_cm-1": {"50%": 160, "90%": 245}, "percent_of_heat_by_the_lowest_three_branches_in_100_nm_grains": 79, "lattice_thermal_diffusivity_mm2_per_s": 17, "isochoric_heat_capacity_MJ_per_m3_K": 3.45, "heat_carriers": {"median_free_path_nm": 190, "median_speed_km_per_s": 4.8, "median_lifetime_ps": 37, "percent_of_heat_capacity_that_carries_half_the_heat": 1.3}, "frequency_below_which_heat_is_carried_cm-1": {"50%": 132, "90%": 203}, "percent_of_heat_by_frequency_cm-1": {"0 to 75": 13, "75 to 100": 16, "100 to 125": 16, "125 to 150": 21, "150 to 175": 14, "175 to 200": 11, "200 to 225": 5, "225 to 250": 2, "over 250": 4}, "percent_of_heat_by_branch": {"1": 30, "2": 25, "3": 35, "4": 3, "5": 3, "6": 1, "7 to 21": 3}, "modes_that_carry_the_most_heat": [{"branch": 3, "at": "q = (0, 0, 1/3)", "equivalent_wavevectors": 2, "frequency_cm-1": 79, "speed_km_per_s": 8.8, "lifetime_ps": 110, "percent_of_heat": 2.9}, {"branch": 3, "at": "q = (1/17, 1/15, 1/3)", "equivalent_wavevectors": 8, "frequency_cm-1": 113, "speed_km_per_s": 8.0, "lifetime_ps": 48, "percent_of_heat": 2.7}, {"branch": 3, "at": "q = (1/17, 0, 1/3)", "equivalent_wavevectors": 4, "frequency_cm-1": 98, "speed_km_per_s": 8.5, "lifetime_ps": 67, "percent_of_heat": 2.5}, {"branch": 3, "at": "q = (1/17, 0, 0)", "equivalent_wavevectors": 2, "frequency_cm-1": 62, "speed_km_per_s": 9.1, "lifetime_ps": 120, "percent_of_heat": 2.5}, {"branch": 3, "at": "q = (0, 1/15, 0)", "equivalent_wavevectors": 2, "frequency_cm-1": 56, "speed_km_per_s": 7.4, "lifetime_ps": 140, "percent_of_heat": 2.1}, {"branch": 3, "at": "q = (2/17, 0, 1/3)", "equivalent_wavevectors": 4, "frequency_cm-1": 139, "speed_km_per_s": 7.7, "lifetime_ps": 80, "percent_of_heat": 1.8}, {"branch": 3, "at": "q = (0, 1/15, 1/3)", "equivalent_wavevectors": 4, "frequency_cm-1": 97, "speed_km_per_s": 8.2, "lifetime_ps": 51, "percent_of_heat": 1.8}, {"branch": 3, "at": "q = (2/17, 1/15, 1/3)", "equivalent_wavevectors": 8, "frequency_cm-1": 149, "speed_km_per_s": 7.3, "lifetime_ps": 45, "percent_of_heat": 1.7}], "heat_capacity_weighted_anharmonic_linewidth_percent_of_frequency": 0.56, "cubic_forces_at_classical_thermal_displacements_percent_of_harmonic": 14, "four_phonon_percent_of_heat_carrying_phonons_scattering": 3, "tunnelling_percent_of_conductivity": 0}, "measured": ["Measured: thermal conductivity 8.58 W/(m K).", "Measured: thermal conductivity 8.6 W/(m K)."], "ground_state": {"method": "r²SCAN", "program": "dft", "energy_above_hull_meV_per_atom": 20, "magnetic_order": "ferromagnetic"}, "notes_on_the_results": {"notes": ["Its phonons live so long that scattering by electrons, which is left out, may well dominate. So the conductivity may be several times too high, and fall too fast with temperature.", "The conductivity would be 3% higher without four-phonon scattering, and unchanged in the relaxation-time approximation.", "Our own correction for the longest sound waves, which phono3py's mesh samples poorly, gives 10% of the conductivity.", "By the fitted force constants, the lowest optical mode at Γ is 215 cm⁻¹, moving the atoms mostly along b, with 98% of its kinetic energy on Mn (66% on Mn1 and 32% on Mn2); and the lowest mode of the waves that double the cell, at the zone-boundary point q = (0, 0, 1), is 130 cm⁻¹, moving the atoms mostly along b, with 85% of its kinetic energy on Mn (85% on Mn2) and 15% on B (11% on B2).", "A separate calculation of its harmonic spectrum, by frozen waves, found no imaginary mode at its own wavevectors."]}, "run_times": {"this_property": ["Drawing of randomly displaced supercells: 2 s on 4 vCPUs (AMD EPYC).", "r²SCAN single point, 152 runs (spin-polarised): from 10 s (21 atoms, 96 k-points) to 77 s (35 atoms, 150 k-points) on 16 vCPUs, summing to 60 min.", "phono3py and FourPhonon, phonon Boltzmann transport with three-phonon scattering and randomly sampled four-phonon processes, after a fit of force constants to given forces (7 atoms, 1,530 three-phonon q-points): 3.7 min on 16 vCPUs (AMD EPYC).", "Together these used 17 vCPU-hours."]}}